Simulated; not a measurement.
{"material": "amorphous Pr₀.₆Sc₀.₄O₁.₅ on 4H-SiC", "family": "amorphous insulators on GaN and silicon carbide", "design": {"channel": "4H-SiC", "host": "Pr", "guest": "Sc", "share": 0.4, "nitrogen": 0}, "what": "one periodic stack of amorphous Pr₀.₆Sc₀.₄O₁.₅ and 4H-SiC(0001), with two interfaces", "formula": "Pr23Sc15C120H24O69Si120", "method": "Quenched from the melt with the learned potential PET-MAD, and partly relaxed in r²SCAN (our DFT code) with the channel's inner planes held. The barriers use this stack's line-up, HSE06 edges for the channel, and dielectric-dependent PBE0 edges for the vibrating glass. The channel is two mirrored halves, whose backs are capped with hydrogen and face each other across a gap.", "check_against_measurements": {"summary": "Barriers for holes were compared with 18 photoemission values from three groups, mostly of simple oxides on GaN. A change of insulator within one group's values was 0.63 eV off, against 1.03 eV for predicting no change, but among the metal oxides alone it was hardly better than predicting no change. Barriers for electrons failed the same check (1.6 eV off, no better than no change), and oxynitrides, the interface's own dipole and the other properties are unchecked.", "properties": {"barrier for holes": {"bar": "missed, with an error in a change of 0.63 eV, where 0.5 was allowed and predicting no change gives 1.03", "least_change_taken_as_resolved": "0.65 eV"}}, "failed": {"barrier for electrons": "an error in a change of 1.63 eV, against a bar of 0.50 and 1.60 for predicting no change"}}, "known_limit": "Against 12 measured cases on GaN and SiC, ten of this method's conduction edges were within about 0.8 eV, as often high as low. MgO's was about 3 eV too low, and that of an oxide of Al and Ti 1.5 eV too high. So a change in the barrier for electrons between insulators was no better than predicting none. Where our DFT code holds a lanthanide's 4f shell in the core, it uses pslibrary's PAW files with an added f projector. That projector was set by agreement with VASP, so a repeat in VASP isn't wholly independent.", "caveats": ["The learned potential treated Pr as La. DFT has Pr with its 4f shell in the core, so the edges leave out any 4f levels.", "By our own rule, a cell is partly crystallised if its cations' strongest Bragg peak is over half a perfect crystal's. Glassy ones have 0.15 to 0.4 of it, and some lie between.", "The hybrid's gaps of these glasses can miss those of real films by about 2 eV either way. Silica's is 9.9 eV against a measured 8.9 (Afanas'ev and Stesmans, 2000), and MgO's barriers on GaN are 2.3 eV for holes and 0.1 for electrons, against a measured 1.2 and 2.8 (Supardan and colleagues, 2019)."], "quench_ps": 13.8, "partly_crystallised": false, "strongest_bragg_peak_of_the_cations": 0.367, "barriers_ev": {"electrons": 0.324, "holes": 1.927}, "r2scan_gap_at_one_k_point_ev": 1.676, "largest_force_left_ev_angstrom": 0.231, "structure_from_learned_potential": {"lattice_angstrom": [[9.228, 5.328, 0.0], [-9.228, 5.328, 0.0], [0.0, 0.0, 46.724]], "sites_fractional": [["Si", 0.9996, 0.5051, 0.5857], ["Si", 0.1723, 0.8402, 0.5859], ["Si", 0.0006, 0.9974, 0.5877], ["Si", 0.1664, 0.3348, 0.5862], ["Si", 0.3335, 0.6699, 0.5858], ["Si", 0.3333, 0.1719, 0.5871], ["Si", 0.5007, 0.504, 0.5868], ["Si", 0.6696, 0.8364, 0.5872], ["Si", 0.5036, 0.9998, 0.587], ["Si", 0.666, 0.3354, 0.587], ["Si", 0.8316, 0.6674, 0.5861], ["Si", 0.8352, 0.1706, 0.5879], ["C", 0.1673, 0.6699, 0.5728], ["C", 0.339, 0.0072, 0.5734], ["C", 0.1654, 0.1673, 0.5738], ["C", 0.3331, 0.5012, 0.5733], ["C", 0.5015, 0.8342, 0.573], ["C", 0.5005, 0.3368, 0.5736], ["C", 0.6663, 0.6686, 0.573], ["C", 0.8364, 0.004, 0.5741], ["C", 0.6685, 0.1692, 0.574], ["C", 0.8318, 0.5007, 0.5729], ["C", 0.0005, 0.8333, 0.5731], ["C", 0.0009, 0.3369, 0.5735], ["Si", 0.1666, 0.6672, 0.5325], ["Si", 0.3346, 0.0016, 0.5329], ["Si", 0.1662, 0.1665, 0.5329], ["Si", 0.3334, 0.5001, 0.5326], ["Si", 0.5003, 0.8335, 0.5327], ["Si", 0.5001, 0.3338, 0.5329], ["Si", 0.6664, 0.667, 0.5327], ["Si", 0.8339, 0.0008, 0.5332], ["Si", 0.6669, 0.167, 0.5331], ["Si", 0.8328, 0.4999, 0.5325], ["Si", 0.9998, 0.8334, 0.5328], ["Si", 0.9999, 0.3336, 0.5327], ["C", 0.1667, 0.5, 0.5193], ["C", 0.3333, 0.8333, 0.5193], ["C", 0.1667, 1.0, 0.5193], ["C", 0.3333, 0.3333, 0.5193], ["C", 0.5, 0.6667, 0.5193], ["C", 0.5, 0.1667, 0.5193], ["C", 0.6667, 0.5, 0.5193], ["C", 0.8333, 0.8333, 0.5193], ["C", 0.6667, 1.0, 0.5193], ["C", 0.8333, 0.3333, 0.5193], ["C", 0.0, 0.6667, 0.5193], ["C", 0.0, 0.1667, 0.5193], ["Si", 0.1667, 0.5, 0.4787], ["Si", 0.3333, 0.8333, 0.4787], ["Si", 0.1667, 1.0, 0.4787], ["Si", 0.3333, 0.3333, 0.4787], ["Si", 0.5, 0.6667, 0.4787], ["Si", 0.5, 0.1667, 0.4787], ["Si", 0.6667, 0.5, 0.4787], ["Si", 0.8333, 0.8333, 0.4787], ["Si", 0.6667, 1.0, 0.4787], ["Si", 0.8333, 0.3333, 0.4787], ["Si", 0.0, 0.6667, 0.4787], ["Si", 0.0, 0.1667, 0.4787], ["C", 0.1667, 0.6667, 0.4652], ["C", 0.3333, 0.0, 0.4652], ["C", 0.1667, 0.1667, 0.4652], ["C", 0.3333, 0.5, 0.4652], ["C", 0.5, 0.8333, 0.4652], ["C", 0.5, 0.3333, 0.4652], ["C", 0.6667, 0.6667, 0.4652], ["C", 0.8333, 0.0, 0.4652], ["C", 0.6667, 0.1667, 0.4652], ["C", 0.8333, 0.5, 0.4652], ["C", 0.0, 0.8333, 0.4652], ["C", 0.0, 0.3333, 0.4652], ["Si", 0.1667, 0.6667, 0.4248], ["Si", 0.3333, 0.0, 0.4248], ["Si", 0.1667, 0.1667, 0.4248], ["Si", 0.3333, 0.5, 0.4248], ["Si", 0.5, 0.8333, 0.4248], ["Si", 0.5, 0.3333, 0.4248], ["Si", 0.6667, 0.6667, 0.4248], ["Si", 0.8333, 0.0, 0.4248], ["Si", 0.6667, 0.1667, 0.4248], ["Si", 0.8333, 0.5, 0.4248], ["Si", 0.0, 0.8333, 0.4248], ["Si", 0.0, 0.3333, 0.4248], ["C", 1.0, 0.5, 0.4115], ["C", 0.1667, 0.8333, 0.4115], ["C", 0.0, 0.0, 0.4115], ["C", 0.1667, 0.3333, 0.4115], ["C", 0.3333, 0.6667, 0.4115], ["C", 0.3333, 0.1667, 0.4115], ["C", 0.5, 0.5, 0.4115], ["C", 0.6667, 0.8333, 0.4115], ["C", 0.5, 1.0, 0.4115], ["C", 0.6667, 0.3333, 0.4115], ["C", 0.8333, 0.6667, 0.4115], ["C", 0.8333, 0.1667, 0.4115], ["Si", 1.0, 0.5, 0.371], ["Si", 0.1667, 0.8333, 0.371], ["Si", 0.0, 0.0, 0.371], ["Si", 0.1667, 0.3333, 0.371], ["Si", 0.3333, 0.6667, 0.371], ["Si", 0.3333, 0.1667, 0.371], ["Si", 0.5, 0.5, 0.371], ["Si", 0.6667, 0.8333, 0.371], ["Si", 0.5, 1.0, 0.371], ["Si", 0.6667, 0.3333, 0.371], ["Si", 0.8333, 0.6667, 0.371], ["Si", 0.8333, 0.1667, 0.371], ["C", 0.1667, 0.6667, 0.3575], ["C", 0.3333, 0.0, 0.3575], ["C", 0.1667, 0.1667, 0.3575], ["C", 0.3333, 0.5, 0.3575], ["C", 0.5, 0.8333, 0.3575], ["C", 0.5, 0.3333, 0.3575], ["C", 0.6667, 0.6667, 0.3575], ["C", 0.8333, 0.0, 0.3575], ["C", 0.6667, 0.1667, 0.3575], ["C", 0.8333, 0.5, 0.3575], ["C", 0.0, 0.8333, 0.3575], ["C", 0.0, 0.3333, 0.3575], ["H", 0.1667, 0.6667, 0.3346], ["H", 0.3333, 0.0, 0.3346], ["H", 0.1667, 0.1667, 0.3346], ["H", 0.3333, 0.5, 0.3346], ["H", 0.5, 0.8333, 0.3346], ["H", 0.5, 0.3333, 0.3346], ["H", 0.6667, 0.6667, 0.3346], ["H", 0.8333, 0.0, 0.3346], ["H", 0.6667, 0.1667, 0.3346], ["H", 0.8333, 0.5, 0.3346], ["H", 0.0, 0.8333, 0.3346], ["H", 0.0, 0.3333, 0.3346], ["Si", 0.0029, 0.5021, 0.9992], ["Si", 0.1658, 0.832, 0.9991], ["Si", 0.9982, 0.9995, 0.9983], ["Si", 0.1703, 0.3323, 0.9994], ["Si", 0.3339, 0.668, 0.9993], ["Si", 0.3361, 0.1691, 0.9985], ["Si", 0.4992, 0.5, 0.0071], ["Si", 0.6659, 0.8326, 0.9979], ["Si", 0.5038, 0.0004, 0.9996], ["Si", 0.6681, 0.3335, 0.9996], ["Si", 0.8307, 0.6627, 0.9985], ["Si", 0.8377, 0.1705, 0.999], ["C", 0.1682, 0.6683, 0.0135], ["C", 0.3342, 0.0006, 0.0122], ["C", 0.1676, 0.1646, 0.0128], ["C", 0.3322, 0.5016, 0.0143], ["C", 0.501, 0.833, 0.0131], ["C", 0.5004, 0.3319, 0.0144], ["C", 0.669, 0.6685, 0.0135], ["C", 0.8326, 0.9995, 0.0126], ["C", 0.6684, 0.1676, 0.0132], ["C", 0.8342, 0.4998, 0.0131], ["C", 0.9982, 0.8315, 0.012], ["C", 0.0045, 0.3361, 0.013], ["Si", 0.1669, 0.6672, 0.0536], ["Si", 0.3331, 0.9999, 0.0532], ["Si", 0.1663, 0.1657, 0.0533], ["Si", 0.3327, 0.5004, 0.0546], ["Si", 0.5004, 0.8336, 0.0535], ["Si", 0.4998, 0.3325, 0.0546], ["Si", 0.6677, 0.6677, 0.0543], ["Si", 0.8331, 1.0, 0.0531], ["Si", 0.6672, 0.1668, 0.0535], ["Si", 0.8338, 0.5, 0.0535], ["Si", 0.9996, 0.8329, 0.0531], ["Si", 0.0007, 0.3337, 0.0534], ["C", 0.1667, 0.5, 0.0672], ["C", 0.3333, 0.8333, 0.0672], ["C", 0.1667, 1.0, 0.0672], ["C", 0.3333, 0.3333, 0.0672], ["C", 0.5, 0.6667, 0.0672], ["C", 0.5, 0.1667, 0.0672], ["C", 0.6667, 0.5, 0.0672], ["C", 0.8333, 0.8333, 0.0672], ["C", 0.6667, 1.0, 0.0672], ["C", 0.8333, 0.3333, 0.0672], ["C", 0.0, 0.6667, 0.0672], ["C", 0.0, 0.1667, 0.0672], ["Si", 0.1667, 0.5, 0.1078], ["Si", 0.3333, 0.8333, 0.1078], ["Si", 0.1667, 1.0, 0.1078], ["Si", 0.3333, 0.3333, 0.1078], ["Si", 0.5, 0.6667, 0.1078], ["Si", 0.5, 0.1667, 0.1078], ["Si", 0.6667, 0.5, 0.1078], ["Si", 0.8333, 0.8333, 0.1078], ["Si", 0.6667, 1.0, 0.1078], ["Si", 0.8333, 0.3333, 0.1078], ["Si", 0.0, 0.6667, 0.1078], ["Si", 0.0, 0.1667, 0.1078], ["C", 0.1667, 0.6667, 0.1213], ["C", 0.3333, 0.0, 0.1213], ["C", 0.1667, 0.1667, 0.1213], ["C", 0.3333, 0.5, 0.1213], ["C", 0.5, 0.8333, 0.1213], ["C", 0.5, 0.3333, 0.1213], ["C", 0.6667, 0.6667, 0.1213], ["C", 0.8333, 0.0, 0.1213], ["C", 0.6667, 0.1667, 0.1213], ["C", 0.8333, 0.5, 0.1213], ["C", 0.0, 0.8333, 0.1213], ["C", 0.0, 0.3333, 0.1213], ["Si", 0.1667, 0.6667, 0.1617], ["Si", 0.3333, 0.0, 0.1617], ["Si", 0.1667, 0.1667, 0.1617], ["Si", 0.3333, 0.5, 0.1617], ["Si", 0.5, 0.8333, 0.1617], ["Si", 0.5, 0.3333, 0.1617], ["Si", 0.6667, 0.6667, 0.1617], ["Si", 0.8333, 0.0, 0.1617], ["Si", 0.6667, 0.1667, 0.1617], ["Si", 0.8333, 0.5, 0.1617], ["Si", 0.0, 0.8333, 0.1617], ["Si", 0.0, 0.3333, 0.1617], ["C", 1.0, 0.5, 0.175], ["C", 0.1667, 0.8333, 0.175], ["C", 0.0, 0.0, 0.175], ["C", 0.1667, 0.3333, 0.175], ["C", 0.3333, 0.6667, 0.175], ["C", 0.3333, 0.1667, 0.175], ["C", 0.5, 0.5, 0.175], ["C", 0.6667, 0.8333, 0.175], ["C", 0.5, 1.0, 0.175], ["C", 0.6667, 0.3333, 0.175], ["C", 0.8333, 0.6667, 0.175], ["C", 0.8333, 0.1667, 0.175], ["Si", 1.0, 0.5, 0.2156], ["Si", 0.1667, 0.8333, 0.2156], ["Si", 0.0, 0.0, 0.2156], ["Si", 0.1667, 0.3333, 0.2156], ["Si", 0.3333, 0.6667, 0.2156], ["Si", 0.3333, 0.1667, 0.2156], ["Si", 0.5, 0.5, 0.2156], ["Si", 0.6667, 0.8333, 0.2156], ["Si", 0.5, 1.0, 0.2156], ["Si", 0.6667, 0.3333, 0.2156], ["Si", 0.8333, 0.6667, 0.2156], ["Si", 0.8333, 0.1667, 0.2156], ["C", 0.1667, 0.6667, 0.2291], ["C", 0.3333, 0.0, 0.2291], ["C", 0.1667, 0.1667, 0.2291], ["C", 0.3333, 0.5, 0.2291], ["C", 0.5, 0.8333, 0.2291], ["C", 0.5, 0.3333, 0.2291], ["C", 0.6667, 0.6667, 0.2291], ["C", 0.8333, 0.0, 0.2291], ["C", 0.6667, 0.1667, 0.2291], ["C", 0.8333, 0.5, 0.2291], ["C", 0.0, 0.8333, 0.2291], ["C", 0.0, 0.3333, 0.2291], ["H", 0.1667, 0.6667, 0.252], ["H", 0.3333, 0.0, 0.252], ["H", 0.1667, 0.1667, 0.252], ["H", 0.3333, 0.5, 0.252], ["H", 0.5, 0.8333, 0.252], ["H", 0.5, 0.3333, 0.252], ["H", 0.6667, 0.6667, 0.252], ["H", 0.8333, 0.0, 0.252], ["H", 0.6667, 0.1667, 0.252], ["H", 0.8333, 0.5, 0.252], ["H", 0.0, 0.8333, 0.252], ["H", 0.0, 0.3333, 0.252], ["O", 0.9975, 0.9997, 0.9634], ["O", 0.5677, 0.3331, 0.8506], ["Pr", 0.702, 0.4364, 0.8099], ["O", 0.3138, 0.5253, 0.6724], ["O", 0.2877, 0.3173, 0.7407], ["O", 0.5376, 0.6533, 0.8509], ["Sc", 0.4064, 0.278, 0.7105], ["O", 0.0406, 0.196, 0.906], ["Sc", 0.544, 0.1678, 0.9354], ["O", 0.168, 0.3389, 0.6226], ["O", 0.7602, 0.9732, 0.6846], ["O", 0.3378, 0.0678, 0.7194], ["O", 0.6162, 0.0682, 0.7473], ["Sc", 0.4449, 0.0979, 0.7608], ["O", 0.1745, 0.4048, 0.8343], ["O", 0.2063, 0.2272, 0.6844], ["O", 0.5109, 0.9922, 0.622], ["Sc", 0.1604, 0.5042, 0.6437], ["O", 0.6888, 0.7896, 0.7427], ["O", 0.5765, 0.1854, 0.7957], ["O", 0.3304, 0.6662, 0.9646], ["O", 0.6512, 0.6604, 0.677], ["O", 0.6506, 0.3339, 0.9653], ["Sc", 0.6976, 0.0884, 0.708], ["Pr", 0.2019, 0.2444, 0.7977], ["O", 0.8354, 0.5212, 0.6712], ["O", 0.0065, 0.3752, 0.6727], ["O", 0.9575, 0.5226, 0.9062], ["O", 0.3663, 0.4544, 0.9105], ["O", 0.5844, 0.361, 0.7368], ["Sc", 0.974, 0.6567, 0.9385], ["O", 0.6789, 0.2164, 0.6808], ["Sc", 0.8253, 0.8646, 0.7833], ["Pr", 0.5317, 0.4778, 0.9427], ["Sc", 0.3344, 0.3512, 0.6503], ["O", 0.5049, 0.9971, 0.9644], ["O", 0.6876, 0.148, 0.9107], ["Sc", 0.8259, 0.3404, 0.6484], ["O", 0.0047, 0.9874, 0.6227], ["Pr", 0.4285, 0.7515, 0.824], ["Sc", 0.5198, 0.8372, 0.7514], ["O", 0.0304, 0.8173, 0.9071], ["O", 0.2242, 0.1686, 0.8459], ["O", 0.9739, 0.8304, 0.7586], ["Sc", 0.2895, 0.8388, 0.7137], ["O", 0.6275, 0.8901, 0.7908], ["Pr", 0.514, 0.7731, 0.6566], ["Sc", 0.3347, 0.8342, 0.9399], ["Pr", 0.3905, 0.4135, 0.8635], ["O", 0.8223, 0.6588, 0.6211], ["Sc", 0.7709, 0.8118, 0.7034], ["O", 0.6669, 0.3413, 0.6227], ["O", 0.9047, 0.9374, 0.8237], ["O", 0.2532, 0.6909, 0.9086], ["Pr", 0.0204, 0.7755, 0.654], ["O", 0.254, 0.8499, 0.6737], ["O", 0.8448, 0.1876, 0.6232], ["O", 0.6618, 0.8192, 0.9635], ["O", 0.331, 0.1871, 0.6226], ["Pr", 0.3957, 0.101, 0.8326], ["O", 0.3716, 0.6185, 0.7518], ["O", 0.1976, 0.3425, 0.9654], ["O", 0.2721, 0.0743, 0.784], ["O", 0.8833, 0.2648, 0.7278], ["O", 0.9967, 0.5074, 0.6214], ["Pr", 0.0979, 0.7158, 0.7746], ["O", 0.8466, 0.1811, 0.9649], ["Pr", 0.7586, 0.3448, 0.8818], ["O", 0.4421, 0.3992, 0.8017], ["O", 0.727, 0.6572, 0.7974], ["Pr", 0.167, 0.0599, 0.928], ["Pr", 0.0969, 0.0413, 0.7345], ["O", 0.8149, 0.6475, 0.9634], ["Pr", 0.9723, 0.1128, 0.6576], ["O", 0.9233, 0.4483, 0.7854], ["Pr", 0.1383, 0.7388, 0.8748], ["Pr", 0.7945, 0.0138, 0.93], ["Pr", 0.7835, 0.751, 0.8539], ["Pr", 0.1786, 0.4439, 0.7162], ["O", 0.3767, 0.8958, 0.8499], ["O", 0.1794, 0.6717, 0.8168], ["O", 0.8112, 0.9283, 0.8818], ["Sc", 0.6656, 0.5197, 0.6494], ["O", 0.9787, 0.908, 0.6922], ["O", 0.9034, 0.5552, 0.8451], ["O", 0.0099, 0.5172, 0.9644], ["O", 0.4891, 0.87, 0.7066], ["O", 0.5755, 0.3484, 0.9113], ["Pr", 0.7945, 0.1704, 0.7821], ["Pr", 0.5271, 0.5335, 0.7613], ["O", 0.3412, 0.8715, 0.7591], ["O", 0.6738, 0.8382, 0.6217], ["Pr", 0.4226, 0.0801, 0.6537], ["O", 0.1885, 0.8565, 0.6201], ["O", 0.8583, 0.2582, 0.8362], ["Sc", 0.0205, 0.4637, 0.8249], ["O", 0.354, 0.008, 0.9175], ["O", 0.1617, 0.8255, 0.9632], ["O", 0.9673, 0.0933, 0.77], ["O", 0.4978, 0.5027, 0.6225], ["Pr", 0.8291, 0.4373, 0.7166], ["O", 0.1052, 0.634, 0.7245], ["Pr", 0.1405, 0.4437, 0.9286], ["O", 0.3256, 0.6648, 0.621], ["O", 0.3551, 0.1871, 0.9636], ["O", 0.4945, 0.3439, 0.6716], ["Pr", 0.9775, 0.138, 0.8585]]}, "structure_after_r2scan": {"lattice_angstrom": [[9.228, 5.328, 0.0], [-9.228, 5.328, 0.0], [0.0, 0.0, 46.724]], "sites_fractional": [["Si", 0.9963, 0.5022, 0.5856], ["Si", 0.171, 0.8373, 0.5869], ["Si", 0.9983, 0.9954, 0.5875], ["Si", 0.1628, 0.3319, 0.586], ["Si", 0.3304, 0.667, 0.5862], ["Si", 0.3307, 0.1692, 0.587], ["Si", 0.4971, 0.5014, 0.5869], ["Si", 0.6689, 0.8354, 0.5872], ["Si", 0.5013, 0.997, 0.5874], ["Si", 0.6627, 0.3332, 0.5866], ["Si", 0.827, 0.6636, 0.5857], ["Si", 0.832, 0.1691, 0.5873], ["C", 0.1651, 0.6681, 0.5731], ["C", 0.3362, 0.0041, 0.5738], ["C", 0.1633, 0.1653, 0.5736], ["C", 0.3303, 0.499, 0.5734], ["C", 0.4993, 0.8318, 0.5733], ["C", 0.4976, 0.3347, 0.5736], ["C", 0.6632, 0.6667, 0.5729], ["C", 0.835, 0.003, 0.5739], ["C", 0.665, 0.1667, 0.5738], ["C", 0.8293, 0.4983, 0.5727], ["C", 0.9989, 0.8307, 0.5736], ["C", 0.9985, 0.3349, 0.5732], ["Si", 0.1663, 0.667, 0.5327], ["Si", 0.3342, 0.0011, 0.5331], ["Si", 0.1658, 0.1662, 0.5329], ["Si", 0.333, 0.4998, 0.5328], ["Si", 0.4999, 0.8329, 0.5329], ["Si", 0.4997, 0.3335, 0.5329], ["Si", 0.6656, 0.6665, 0.5327], ["Si", 0.8338, 0.0007, 0.5332], ["Si", 0.6663, 0.1665, 0.5331], ["Si", 0.8325, 0.4995, 0.5325], ["Si", 0.9997, 0.8327, 0.533], ["Si", 0.9997, 0.3333, 0.5327], ["C", 0.1667, 0.5, 0.5193], ["C", 0.3333, 0.8333, 0.5193], ["C", 0.1667, 1.0, 0.5193], ["C", 0.3333, 0.3333, 0.5193], ["C", 0.5, 0.6667, 0.5193], ["C", 0.5, 0.1667, 0.5193], ["C", 0.6667, 0.5, 0.5193], ["C", 0.8333, 0.8333, 0.5193], ["C", 0.6667, 1.0, 0.5193], ["C", 0.8333, 0.3333, 0.5193], ["C", 0.0, 0.6667, 0.5193], ["C", 0.0, 0.1667, 0.5193], ["Si", 0.1667, 0.5, 0.4787], ["Si", 0.3333, 0.8333, 0.4787], ["Si", 0.1667, 1.0, 0.4787], ["Si", 0.3333, 0.3333, 0.4787], ["Si", 0.5, 0.6667, 0.4787], ["Si", 0.5, 0.1667, 0.4787], ["Si", 0.6667, 0.5, 0.4787], ["Si", 0.8333, 0.8333, 0.4787], ["Si", 0.6667, 1.0, 0.4787], ["Si", 0.8333, 0.3333, 0.4787], ["Si", 0.0, 0.6667, 0.4787], ["Si", 0.0, 0.1667, 0.4787], ["C", 0.1667, 0.6667, 0.4652], ["C", 0.3333, 0.0, 0.4652], ["C", 0.1667, 0.1667, 0.4652], ["C", 0.3333, 0.5, 0.4652], ["C", 0.5, 0.8333, 0.4652], ["C", 0.5, 0.3333, 0.4652], ["C", 0.6667, 0.6667, 0.4652], ["C", 0.8333, 0.0, 0.4652], ["C", 0.6667, 0.1667, 0.4652], ["C", 0.8333, 0.5, 0.4652], ["C", 0.0, 0.8333, 0.4652], ["C", 0.0, 0.3333, 0.4652], ["Si", 0.1667, 0.6667, 0.4248], ["Si", 0.3333, 0.0, 0.4248], ["Si", 0.1667, 0.1667, 0.4248], ["Si", 0.3333, 0.5, 0.4248], ["Si", 0.5, 0.8333, 0.4248], ["Si", 0.5, 0.3333, 0.4248], ["Si", 0.6667, 0.6667, 0.4248], ["Si", 0.8333, 0.0, 0.4248], ["Si", 0.6667, 0.1667, 0.4248], ["Si", 0.8333, 0.5, 0.4248], ["Si", 0.0, 0.8333, 0.4248], ["Si", 0.0, 0.3333, 0.4248], ["C", 1.0, 0.5, 0.4115], ["C", 0.1667, 0.8333, 0.4115], ["C", 0.0, 0.0, 0.4115], ["C", 0.1667, 0.3333, 0.4115], ["C", 0.3333, 0.6667, 0.4115], ["C", 0.3333, 0.1667, 0.4115], ["C", 0.5, 0.5, 0.4115], ["C", 0.6667, 0.8333, 0.4115], ["C", 0.5, 1.0, 0.4115], ["C", 0.6667, 0.3333, 0.4115], ["C", 0.8333, 0.6667, 0.4115], ["C", 0.8333, 0.1667, 0.4115], ["Si", 1.0, 0.5, 0.371], ["Si", 0.1667, 0.8333, 0.371], ["Si", 0.0, 0.0, 0.371], ["Si", 0.1667, 0.3333, 0.371], ["Si", 0.3333, 0.6667, 0.371], ["Si", 0.3333, 0.1667, 0.371], ["Si", 0.5, 0.5, 0.371], ["Si", 0.6667, 0.8333, 0.371], ["Si", 0.5, 1.0, 0.371], ["Si", 0.6667, 0.3333, 0.371], ["Si", 0.8333, 0.6667, 0.371], ["Si", 0.8333, 0.1667, 0.371], ["C", 0.1667, 0.6667, 0.3575], ["C", 0.3333, 0.0, 0.3575], ["C", 0.1667, 0.1667, 0.3575], ["C", 0.3333, 0.5, 0.3575], ["C", 0.5, 0.8333, 0.3575], ["C", 0.5, 0.3333, 0.3575], ["C", 0.6667, 0.6667, 0.3575], ["C", 0.8333, 0.0, 0.3575], ["C", 0.6667, 0.1667, 0.3575], ["C", 0.8333, 0.5, 0.3575], ["C", 0.0, 0.8333, 0.3575], ["C", 0.0, 0.3333, 0.3575], ["H", 0.1667, 0.6667, 0.3346], ["H", 0.3333, 0.0, 0.3346], ["H", 0.1667, 0.1667, 0.3346], ["H", 0.3333, 0.5, 0.3346], ["H", 0.5, 0.8333, 0.3346], ["H", 0.5, 0.3333, 0.3346], ["H", 0.6667, 0.6667, 0.3346], ["H", 0.8333, 0.0, 0.3346], ["H", 0.6667, 0.1667, 0.3346], ["H", 0.8333, 0.5, 0.3346], ["H", 0.0, 0.8333, 0.3346], ["H", 0.0, 0.3333, 0.3346], ["Si", 0.0035, 0.5009, 0.9993], ["Si", 0.1653, 0.8306, 0.9991], ["Si", 0.9967, 0.9974, 0.9982], ["Si", 0.1732, 0.3318, 0.9998], ["Si", 0.3341, 0.6682, 0.9998], ["Si", 0.3328, 0.1652, 0.9988], ["Si", 0.5008, 0.5023, 0.0112], ["Si", 0.666, 0.8348, 0.9978], ["Si", 0.5031, 0.9991, 0.9997], ["Si", 0.6692, 0.3322, 0.999], ["Si", 0.8313, 0.6613, 0.9985], ["Si", 0.8394, 0.1697, 0.9983], ["C", 0.168, 0.6675, 0.0136], ["C", 0.334, 0.9995, 0.0123], ["C", 0.1665, 0.1626, 0.0128], ["C", 0.3336, 0.5019, 0.0148], ["C", 0.501, 0.8328, 0.0132], ["C", 0.5002, 0.3328, 0.0134], ["C", 0.6695, 0.6691, 0.0132], ["C", 0.8329, 0.9994, 0.0126], ["C", 0.6692, 0.1669, 0.0127], ["C", 0.8341, 0.498, 0.0129], ["C", 0.9981, 0.8306, 0.012], ["C", 0.006, 0.3352, 0.0127], ["Si", 0.1669, 0.6674, 0.0536], ["Si", 0.3325, 0.9992, 0.0532], ["Si", 0.1655, 0.1648, 0.0533], ["Si", 0.3319, 0.5005, 0.0552], ["Si", 0.5005, 0.834, 0.0534], ["Si", 0.4997, 0.3318, 0.0548], ["Si", 0.6687, 0.6687, 0.0547], ["Si", 0.833, 0.0003, 0.053], ["Si", 0.6679, 0.1667, 0.0532], ["Si", 0.8342, 0.4994, 0.0533], ["Si", 0.9998, 0.8325, 0.053], ["Si", 0.0007, 0.3332, 0.0532], ["C", 0.1667, 0.5, 0.0672], ["C", 0.3333, 0.8333, 0.0672], ["C", 0.1667, 1.0, 0.0672], ["C", 0.3333, 0.3333, 0.0672], ["C", 0.5, 0.6667, 0.0672], ["C", 0.5, 0.1667, 0.0672], ["C", 0.6667, 0.5, 0.0672], ["C", 0.8333, 0.8333, 0.0672], ["C", 0.6667, 1.0, 0.0672], ["C", 0.8333, 0.3333, 0.0672], ["C", 0.0, 0.6667, 0.0672], ["C", 0.0, 0.1667, 0.0672], ["Si", 0.1667, 0.5, 0.1078], ["Si", 0.3333, 0.8333, 0.1078], ["Si", 0.1667, 1.0, 0.1078], ["Si", 0.3333, 0.3333, 0.1078], ["Si", 0.5, 0.6667, 0.1078], ["Si", 0.5, 0.1667, 0.1078], ["Si", 0.6667, 0.5, 0.1078], ["Si", 0.8333, 0.8333, 0.1078], ["Si", 0.6667, 1.0, 0.1078], ["Si", 0.8333, 0.3333, 0.1078], ["Si", 0.0, 0.6667, 0.1078], ["Si", 0.0, 0.1667, 0.1078], ["C", 0.1667, 0.6667, 0.1213], ["C", 0.3333, 0.0, 0.1213], ["C", 0.1667, 0.1667, 0.1213], ["C", 0.3333, 0.5, 0.1213], ["C", 0.5, 0.8333, 0.1213], ["C", 0.5, 0.3333, 0.1213], ["C", 0.6667, 0.6667, 0.1213], ["C", 0.8333, 0.0, 0.1213], ["C", 0.6667, 0.1667, 0.1213], ["C", 0.8333, 0.5, 0.1213], ["C", 0.0, 0.8333, 0.1213], ["C", 0.0, 0.3333, 0.1213], ["Si", 0.1667, 0.6667, 0.1617], ["Si", 0.3333, 0.0, 0.1617], ["Si", 0.1667, 0.1667, 0.1617], ["Si", 0.3333, 0.5, 0.1617], ["Si", 0.5, 0.8333, 0.1617], ["Si", 0.5, 0.3333, 0.1617], ["Si", 0.6667, 0.6667, 0.1617], ["Si", 0.8333, 0.0, 0.1617], ["Si", 0.6667, 0.1667, 0.1617], ["Si", 0.8333, 0.5, 0.1617], ["Si", 0.0, 0.8333, 0.1617], ["Si", 0.0, 0.3333, 0.1617], ["C", 1.0, 0.5, 0.175], ["C", 0.1667, 0.8333, 0.175], ["C", 0.0, 0.0, 0.175], ["C", 0.1667, 0.3333, 0.175], ["C", 0.3333, 0.6667, 0.175], ["C", 0.3333, 0.1667, 0.175], ["C", 0.5, 0.5, 0.175], ["C", 0.6667, 0.8333, 0.175], ["C", 0.5, 1.0, 0.175], ["C", 0.6667, 0.3333, 0.175], ["C", 0.8333, 0.6667, 0.175], ["C", 0.8333, 0.1667, 0.175], ["Si", 1.0, 0.5, 0.2156], ["Si", 0.1667, 0.8333, 0.2156], ["Si", 0.0, 0.0, 0.2156], ["Si", 0.1667, 0.3333, 0.2156], ["Si", 0.3333, 0.6667, 0.2156], ["Si", 0.3333, 0.1667, 0.2156], ["Si", 0.5, 0.5, 0.2156], ["Si", 0.6667, 0.8333, 0.2156], ["Si", 0.5, 1.0, 0.2156], ["Si", 0.6667, 0.3333, 0.2156], ["Si", 0.8333, 0.6667, 0.2156], ["Si", 0.8333, 0.1667, 0.2156], ["C", 0.1667, 0.6667, 0.2291], ["C", 0.3333, 0.0, 0.2291], ["C", 0.1667, 0.1667, 0.2291], ["C", 0.3333, 0.5, 0.2291], ["C", 0.5, 0.8333, 0.2291], ["C", 0.5, 0.3333, 0.2291], ["C", 0.6667, 0.6667, 0.2291], ["C", 0.8333, 0.0, 0.2291], ["C", 0.6667, 0.1667, 0.2291], ["C", 0.8333, 0.5, 0.2291], ["C", 0.0, 0.8333, 0.2291], ["C", 0.0, 0.3333, 0.2291], ["H", 0.1667, 0.6667, 0.252], ["H", 0.3333, 0.0, 0.252], ["H", 0.1667, 0.1667, 0.252], ["H", 0.3333, 0.5, 0.252], ["H", 0.5, 0.8333, 0.252], ["H", 0.5, 0.3333, 0.252], ["H", 0.6667, 0.6667, 0.252], ["H", 0.8333, 0.0, 0.252], ["H", 0.6667, 0.1667, 0.252], ["H", 0.8333, 0.5, 0.252], ["H", 0.0, 0.8333, 0.252], ["H", 0.0, 0.3333, 0.252], ["O", 0.9938, 0.9957, 0.9634], ["O", 0.5887, 0.3149, 0.852], ["Pr", 0.7107, 0.4148, 0.8103], ["O", 0.3105, 0.5176, 0.6713], ["O", 0.3343, 0.3083, 0.7342], ["O", 0.5513, 0.6081, 0.8495], ["Sc", 0.4816, 0.2798, 0.7124], ["O", 0.0427, 0.1824, 0.9078], ["Sc", 0.5377, 0.1572, 0.9353], ["O", 0.1589, 0.3327, 0.6224], ["O", 0.7424, 0.9657, 0.6838], ["O", 0.3737, 0.0682, 0.7259], ["O", 0.6165, 0.031, 0.7485], ["Sc", 0.4465, 0.052, 0.7672], ["O", 0.134, 0.3308, 0.8235], ["O", 0.1708, 0.2167, 0.6823], ["O", 0.5068, 0.9868, 0.6225], ["Sc", 0.151, 0.4956, 0.6438], ["O", 0.7094, 0.7896, 0.7437], ["O", 0.6018, 0.1606, 0.7977], ["O", 0.329, 0.6616, 0.9651], ["O", 0.6476, 0.6568, 0.676], ["O", 0.6461, 0.3282, 0.9647], ["Sc", 0.6728, 0.074, 0.7071], ["Pr", 0.204, 0.1852, 0.7995], ["O", 0.8348, 0.5237, 0.6698], ["O", 0.9929, 0.3717, 0.6732], ["O", 0.9669, 0.5207, 0.9072], ["O", 0.3532, 0.4446, 0.9119], ["O", 0.6523, 0.4085, 0.7355], ["Sc", 0.9736, 0.6533, 0.9393], ["O", 0.6545, 0.2119, 0.6817], ["Sc", 0.869, 0.8547, 0.7774], ["Pr", 0.4929, 0.4412, 0.9471], ["Sc", 0.3202, 0.3367, 0.6505], ["O", 0.5, 0.9925, 0.9645], ["O", 0.6836, 0.1386, 0.912], ["Sc", 0.8144, 0.3354, 0.6481], ["O", 0.0017, 0.9829, 0.6226], ["Pr", 0.4365, 0.726, 0.8302], ["Sc", 0.5239, 0.8085, 0.7536], ["O", 0.0304, 0.8115, 0.9076], ["O", 0.2445, 0.1527, 0.8507], ["O", 0.0184, 0.8327, 0.7539], ["Sc", 0.2857, 0.8235, 0.7151], ["O", 0.5949, 0.8287, 0.7931], ["Pr", 0.5123, 0.7606, 0.6555], ["Sc", 0.3341, 0.8259, 0.94], ["Pr", 0.4233, 0.3816, 0.8709], ["O", 0.81, 0.6501, 0.6204], ["Sc", 0.7643, 0.8097, 0.7025], ["O", 0.6609, 0.3381, 0.6223], ["O", 0.9367, 0.9481, 0.8177], ["O", 0.2532, 0.6781, 0.9097], ["Pr", 0.002, 0.7796, 0.6521], ["O", 0.2161, 0.8782, 0.6814], ["O", 0.837, 0.1867, 0.6227], ["O", 0.6635, 0.8253, 0.9635], ["O", 0.3256, 0.1809, 0.6224], ["Pr", 0.4205, 0.0818, 0.8371], ["O", 0.3902, 0.5958, 0.7452], ["O", 0.2168, 0.3483, 0.9663], ["O", 0.2827, 0.01, 0.7942], ["O", 0.8675, 0.2396, 0.7276], ["O", 0.9905, 0.501, 0.6213], ["Pr", 0.1097, 0.7031, 0.7777], ["O", 0.8531, 0.1798, 0.9641], ["Pr", 0.7688, 0.3436, 0.8845], ["O", 0.4577, 0.3527, 0.7979], ["O", 0.7683, 0.6492, 0.7934], ["Pr", 0.16, 0.0461, 0.9279], ["Pr", 0.1307, 0.0465, 0.7246], ["O", 0.8141, 0.6446, 0.9637], ["Pr", 0.9508, 0.1043, 0.6564], ["O", 0.928, 0.422, 0.7873], ["Pr", 0.1359, 0.7263, 0.8756], ["Pr", 0.7962, 0.0081, 0.9295], ["Pr", 0.8018, 0.7443, 0.848], ["Pr", 0.2059, 0.4267, 0.7151], ["O", 0.3824, 0.8722, 0.8551], ["O", 0.1865, 0.6393, 0.8214], ["O", 0.8131, 0.9143, 0.879], ["Sc", 0.6557, 0.5101, 0.6491], ["O", 0.9639, 0.9113, 0.6885], ["O", 0.9008, 0.5709, 0.8461], ["O", 0.0106, 0.5137, 0.9646], ["O", 0.4732, 0.8625, 0.7007], ["O", 0.548, 0.3359, 0.9105], ["Pr", 0.8231, 0.1653, 0.7751], ["Pr", 0.5454, 0.5212, 0.7624], ["O", 0.3412, 0.8346, 0.7595], ["O", 0.6803, 0.8422, 0.6215], ["Pr", 0.4035, 0.0638, 0.6532], ["O", 0.1893, 0.8517, 0.6216], ["O", 0.8739, 0.2693, 0.8489], ["Sc", 0.0253, 0.4345, 0.8253], ["O", 0.3513, 0.9991, 0.9171], ["O", 0.161, 0.8227, 0.9632], ["O", 0.0036, 0.0892, 0.763], ["O", 0.4899, 0.4979, 0.6227], ["Pr", 0.8742, 0.4491, 0.7141], ["O", 0.1183, 0.6118, 0.727], ["Pr", 0.137, 0.4364, 0.93], ["O", 0.3187, 0.6584, 0.6214], ["O", 0.3501, 0.1802, 0.9635], ["O", 0.4797, 0.3288, 0.6713], ["Pr", 0.9866, 0.1282, 0.8598]]}, "definitions": "The barrier for holes is the channel's valence edge less the insulator's, and that for electrons is the insulator's conduction edge less the channel's. By our own rule, the glass's valence edge passes over one filled level for every 20 anions, which in oxides usually puts it 0.2 to 0.7 eV under the highest, and with nitrogen can put it further. Its conduction edge passes over up to as many empty levels that are spread over fewer than ten atoms.", "run_times": ["r²SCAN and HSE06 on the channel's crystal in our DFT code (8 atoms): 8 s on 16 vCPUs (Intel Xeon).", "melt, quench and vibrations of the glass with PET-MAD, 6 runs (100 atoms): 1,997 to 2,659 s each on 4 vCPUs (AMD EPYC).", "r²SCAN relaxation of the glass in our DFT code, 6 runs (100 atoms): 139 to 370 s each on 16 vCPUs (AMD EPYC, Intel Xeon).", "levels of the glass in our DFT code, once with HSE06 and twice with dielectric-dependent PBE0, 6 runs (100 atoms): 253 to 613 s each on 16 vCPUs (AMD EPYC, Intel Xeon).", "melt and quench of the insulator on the channel with PET-MAD, 10 runs (275 atoms): 753 to 2,387 s each on 16 vCPUs (AMD EPYC, Intel Xeon).", "r²SCAN relaxation of the stack in our DFT code, 10 runs (371 atoms): 237 to 922 s each on 16 vCPUs (AMD EPYC, Intel Xeon)."]}